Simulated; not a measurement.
{"formula": "Na2Mg(CO3)2", "space_group": "R-3", "property": "relaxed structure and ground state", "method": {"name": "BEEF-vdW", "program": "VASP 6.6.1", "in_general": "The crystal is relaxed with density functional theory in VASP, a plane-wave PAW code, using BEEF-vdW, a nonlocal van der Waals functional that was trained on molecules, solids and surfaces, with spin. DFT starts from a learned potential's guess (PET-MAD or PET-OMat) where that lies near the starting structure, and from the starting structure too where the guess goes far. A few collinear magnetic orders are tried wherever a moment survives, and the relaxation keeps the starting symmetry unless such an order lowers it. All this is at 0 K, for perfectly ordered crystals, without zero-point energy, spin–orbit coupling or a Hubbard U. VASP gives the energies, forces and stresses, and our own optimiser moves the atoms and the cell, with the stress corrected for the finite cutoff."}, "values": {"volume_Å3_per_atom": 10.98, "density_g_per_cm3": 2.62, "formation_energy_eV_per_atom": -1.908, "band_gap_eV": 4.65, "least_direct_gap_eV": 4.76, "magnetic_order": "none"}, "structure": {"cell": {"a": 4.997, "c": 16.754}, "sites": [["Na", "6c", 0, 0, 0.1996], ["Mg", "3a", 0, 0, 0], ["C", "6c", 0, 0, 0.4092], ["O", "18f", 0.0453, 0.4516, 0.2562]], "relaxed_in": "BEEF-vdW", "starting_structure": "a measured one from the Crystallography Open Database", "before_relaxation": {"space_group": "R-3", "cell": {"a": 4.942, "c": 16.406}, "sites": [["Na", "6c", 0, 0, 0.196], ["Mg", "3a", 0, 0, 0], ["C", "6c", 0, 0, 0.41], ["O", "18f", 0.0403, 0.4657, 0.2567]]}}, "measured": ["Measured at an unlisted temperature: a = 4.942 Å and c = 16.406 Å (American Mineralogist 58, 211, 1973; COD 9000298). The relaxed volume is 4.4% larger. In the measured cell, the relaxed fractional coordinates put every atom within 0.09 Å of its measured place."], "notes_on_the_results": {"notes": ["Relaxed Na₂Mg(CO₃)₂: space group R-3, 11 atoms in the primitive cell, 10.98 Å³ per atom, 2.62 g/cm³", "Neighbours: Na has 6 O (3 at 2.35 and 3 at 2.65 Å) [3 more O at 3.01 Å]. Mg has 6 O at 2.12 Å [MgO₆ octahedron, angles 87 to 93°]. C has 3 O at 1.30 Å. O has 1 C at 1.30 Å, 1 Mg at 2.12 Å and 2 Na at 2.35 and 2.65 Å. The shortest Na–Na distance is 3.09 Å and Na–Mg 3.34 Å.", "Formation energy: −1.908 eV per atom, from bcc Na (space group Im-3m), hcp Mg (space group P6_3/mmc), graphite (space group P6_3/mmc) and O₂ molecules.", "Magnetism: no moments survive from a start with parallel spins.", "Band gap (BEEF-vdW): 4.65 eV, indirect, from the zone-boundary point k = (0.5, 0, 0.5) to Γ. The least direct gap is 4.76 eV, at Γ. Here k is in the reciprocal axes of the conventional cell."]}, "run_times": {"this_calculation": ["VASP, BEEF-vdW single point, 2 runs (11 atoms): 30 s (50 k-points, spin-polarised, light settings) and 59 s (196 k-points) on 16 vCPUs (AMD EPYC).", "The learned potential PET-OMat, finite-difference Hessian to precondition DFT's relaxation (11 atoms): 7 s on 4 vCPUs (Intel Xeon).", "VASP, BEEF-vdW relaxation (11 atoms, 50 k-points, 4 steps): 82 s on 16 vCPUs (AMD EPYC).", "VASP, BEEF-vdW single point with band energies (11 atoms, 81 k-points, bands at 124 k-points): 81 s on 16 vCPUs (AMD EPYC).", "Together these used 68 vCPU-minutes."]}}